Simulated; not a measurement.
{"formula": "CaRhO3", "space_group": "Cmcm", "property": "surface energy and work function", "of": {"face": "(1 0 0)", "termination": "CaRhO3, with CaRhO3 at 1.55 Å beneath it as cut"}, "method": {"name": "r²SCAN on a slab", "program": "dft", "known_error": "In our r²SCAN tests on four faces of Fe and Ni, work functions were 0.25 to 1.0 eV too low, and Fe's mean surface energy matched measurement; other magnets' are untested."}, "notes": ["The slab was started in the crystal's magnetic order, and no other was tried at the face.", "The surface stress is rough: in our test on one face of a metal, it went from 0.8 to 1.9 N/m with the mesh and the thickness.", "The moments are sizes, for each element's outermost atoms, however deep those lie. Each is within a sphere whose radius is about 0.4 of its atom's shortest bond, so a change in that bond at the face changes the value by that alone.", "The cut breaks 16.8 Ca–O (2.30 to 2.44 Å) and 11.2 Rh–O (2.02 Å) bonds per nm², for the two new faces together.", "The slab is bare and stoichiometric. A learned potential (PET-OMat) chose its cut and starting positions, from which r²SCAN relaxed it. A reconstruction may have been missed, and no other thickness was tried.", "The remaining notes are on the crystal's structure and ground state.", "Without a U, r²SCAN can turn an insulating oxide or halide with moments into a metal.", "r²SCAN can give a metal moments that are too large, or that the real one lacks, and can choose the wrong order."], "caution": "Some of these results are doubtful; see the notes after them.", "values": {"surface_energy_J_per_m2": 1.99, "work_function_eV": 4.2, "tensile_surface_stress_averaged_over_directions_N_per_m": -0.4, "outer_atoms_move_out_from_slab_middle_A": {"O": {"least": -0.21, "greatest": 0.54}, "Ca": 0.02, "Rh": -0.09}, "moment_within_spheres_of_topmost_atoms_μB": {"Rh": 0.17}, "their_moment_within_spheres_in_the_crystal_μB": {"Rh": 0.49}}, "structure": {"cell": {"a": 3.107, "b": 9.788, "c": 7.288}, "sites": [["Ca", "4c", 0, 0.2504, 0.25], ["Rh", "4a", 0, 0, 0], ["O", "4c", 0, 0.9244, 0.25], ["O", "8f", 0, 0.3732, 0.5522]], "relaxed_in": "r²SCAN", "starting_structure": "a calculated one from the Materials Project", "slab": {"atoms": 70, "thickness_A": 10.9, "surface_cell": {"a": 7.29, "b": 9.79, "gamma": 90.0}}}, "ground_state": {"method": "r²SCAN", "program": "dft", "energy_above_hull_meV_per_atom": 0, "magnetic_order": "ferromagnetic", "kind_of_order_is_decided_in_this_method": false}, "notes_on_the_results": {"notes": ["Relaxing moves O atoms by up to 1.1 Å, so the values are of a face that has rearranged, and may no longer end as it was cut.", "The remaining notes are on the crystal's structure and ground state.", "The magnetic order is undecided, since the lowest states are too close to rank with confidence.", "The ground state leaves out spin–orbit coupling, which is strong on Rh, and can change or remove the moments, and with them the order and any gap."]}, "run_times": {"this_property": ["The learned potential PET-OMat, first guess at the structure, which DFT may not use (10 atoms): 8 s on 4 vCPUs (AMD EPYC).", "The learned potential PET-OMat, screening and relaxations of candidate slabs, 3 runs (at most 96 atoms): from 38 s (1 face) to 2.7 min (13 faces) on 16 vCPUs, summing to 4.6 min.", "r²SCAN relaxation in a fixed cell, 3 runs (spin-polarised, cell with vacuum): from 66 s (40 atoms, 36 k-points, 6 steps) to 1.9 min (70 atoms, 20 k-points, 5 steps) on 16 vCPUs (AMD EPYC), summing to 4.2 min.", "r²SCAN single point, 6 runs (spin-polarised): from 34 s (10 atoms, 1,782 k-points) to 3.2 min (70 atoms, 48 k-points, cell with vacuum) on 16 vCPUs (AMD EPYC), summing to 11 min.", "Together these used 5.1 vCPU-hours.", "These runs were for 3 cuts of its faces together."]}}